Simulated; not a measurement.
{"formula": "PaO(PO4)", "space_group": "C2/c", "property": "band gap", "method": {"name": "HSE06, without phonons or spin–orbit coupling, but for the values that name the coupling", "program": "dft", "known_error": "In our three tests on gaps that end in an empty f level, HSE06 without spin–orbit coupling lay 0 to 1.1 eV above the measured optical gap."}, "notes": ["HSE06's band edges were sought on its k-mesh, at points where the ground state's bands lie at or near their edges, and where its own levels pointed to a narrower gap. So a place that symmetry doesn't fix is usually taken from those bands, and is only rough.", "The change that spin–orbit coupling makes to the gap is from HSE06 made self-consistent with it.", "Coordinates of k are in the reciprocal axes of the conventional cell.", "The remaining notes are on the crystal's structure and ground state.", "Few compounds of Pa have been made, so a missing competing phase is likelier than usual."], "caution": "The crystal's structure or ground state is in some doubt; see the notes after the results.", "values": {"band_gap_eV": 5.02, "gap_type": "direct", "valence_top_at": "near k = (0.66, 0.25, 0.01)", "conduction_bottom_at": "near k = (0.66, 0.25, 0.01)", "least_direct_gap_eV": 5.02, "band_gap_with_spin_orbit_eV": 4.72, "least_direct_gap_with_spin_orbit_eV": 4.72}, "structure": {"cell": {"a": 8.031, "b": 7.887, "c": 8.065, "beta": 120.11}, "sites": [["Pa", "4a", 0, 0, 0], ["P", "4e", 0, 0.3775, 0.25], ["O", "4e", 0, 0.9309, 0.25], ["O", "8f", 0.0013, 0.2642, 0.0946], ["O", "8f", 0.1806, 0.4886, 0.3413]], "relaxed_in": "r²SCAN", "starting_structure": "a calculated one from the Alexandria database"}, "ground_state": {"method": "r²SCAN", "program": "dft", "energy_above_hull_meV_per_atom": 0, "band_gap_eV": 3.38, "band_gap_with_spin_orbit_eV": 3.12, "magnetic_order": "none"}, "notes_on_the_results": {"notes": ["The conduction bands are as low at the zone-boundary point k = (0.5, 0.5, 0), to within 0.01 eV.", "The remaining notes are on the crystal's structure and ground state.", "Only estimates put some other structures of this formula higher, so one may still be lower. They rest partly on a stored DFT result in the DFT code's r²SCAN+rVV10, shifted by a fit to the scale of the DFT code's r²SCAN, and partly on a structure that a learned potential relaxed, and DFT didn't."]}, "run_times": {"this_property": ["HSE06 single point with band energies, 2 runs (14 atoms): 36 s (18 k-points, bands at 3 k-points) and 79 s (30 k-points, bands at 8 k-points) on 16 vCPUs.", "HSE06+SOC single point with band energies (14 atoms, 18 k-points, bands at 3 k-points): 3.1 min on 16 vCPUs (AMD EPYC).", "Together these used 81 vCPU-minutes."]}}